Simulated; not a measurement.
{"formula": "K3LuSi3O9", "space_group": "Pmn2_1", "property": "orbital make-up of the electronic states", "method": {"name": "r²SCAN, with Löwdin's projections of the states", "program": "our DFT code", "known_error": "In our tests on 61 crystals, our DFT code and VASP agreed within 0.05 eV on a centre and 1 point on a share nine times in ten, but another choice of orbitals often changes a share by 10 to 60% of itself, and typically moves a centre by 0.1 eV, or by 0.3 for an early metal's d and 0.7 for a metal's p."}, "notes": ["Our DFT code projects the states on free atoms' orbitals, made orthogonal by Löwdin's method, and our own script averages over energy, so counts and shares are approximate.", "A shell's centre is the mean energy of the middle 80% of its filled states, over all its element's atoms, and its marks are the means around their 10% and 90% points. Its count includes its share of the bonds, so a formally empty shell has one too.", "What a shell has below the lowest energy that is counted, as in the 2s bands of N, O and F, is left out, so its count can be short.", "Energies are from the valence-band top, and states are counted down to −12 eV, or −17 for K 3p. A shell may have gaps between its marks, so its centre is a mean and needn't be a level. Weight in a distant band can pull a mark far out, and the centre too.", "The shares of the highest filled and the lowest empty state are means over any states that are degenerate with them. Those within 0.3 eV can differ, since a flatter band nearby can outweigh that state.", "The d shell of Lu is wide enough to take in part of the neighbours' states, so its weight in the filled states can be too high.", "r²SCAN puts Lu's filled 4f levels too high, so their centre is too shallow, and their share of the highest filled states can be too high.", "These states are calculated without spin–orbit coupling, which would split Lu 4f.", "The remaining notes are on the crystal's structure and ground state.", "The gap in r²SCAN is typically 20 to 30% too narrow, by our tests."], "caution": "Some of these results are doubtful; see the notes after them.", "values": {"filled_shells": {"K 3p": {"electrons_per_atom": 6.0, "centre_eV": -11.88, "lower_mark_eV": -12.8, "upper_mark_eV": -11.3}, "Lu 5d": {"electrons_per_atom": 1.2, "centre_eV": -2.49, "lower_mark_eV": -4.5, "upper_mark_eV": -0.8}, "Lu 4f": {"electrons_per_atom": 14.0, "centre_eV": -0.88, "lower_mark_eV": -1.4, "upper_mark_eV": -0.3}, "Si 3p": {"electrons_per_atom": 0.9, "centre_eV": -3.94, "lower_mark_eV": -6.6, "upper_mark_eV": -1.5}, "O 2p": {"electrons_per_atom": 5.2, "centre_eV": -2.19, "lower_mark_eV": -5.3, "upper_mark_eV": -0.4}}, "shares_within_0.3_eV_of_the_valence_band_top_percent": {"O 2p": 71, "Lu 4f": 25, "Si 3p": 1, "the rest": 2}, "shares_within_0.3_eV_of_the_conduction_band_bottom_percent": {"O 2p": 3, "the rest": 97}, "shares_of_the_highest_filled_state_percent": {"O 2p": 71, "Lu 4f": 26, "the rest": 2}, "shares_of_the_lowest_empty_state_percent": {"O 2p": 1, "the rest": 99}}, "structure": {"cell": {"a": 13.76, "b": 5.778, "c": 12.78}, "sites": [["K", "2a", 0, 0.1629, -0.0444], ["K", "2a", 0, 0.175, 0.2113], ["K", "2a", 0, 0.7452, 0.7491], ["K", "2a", 0, 0.8414, 0.5], ["K", "4b", 0.214, 0.6573, 0.2734], ["Lu", "4b", 0.2375, 0.1607, 0.1099], ["Si", "4b", 0.1105, 0.664, 0.0181], ["Si", "4b", 0.1155, 0.3267, 0.5896], ["Si", "4b", 0.2168, 0.1609, 0.3966], ["O", "2a", 0, 0.3872, 0.6012], ["O", "2a", 0, 0.6763, -0.0371], ["O", "4b", 0.1252, 0.8819, 0.0942], ["O", "4b", 0.122, 0.4145, 0.0714], ["O", "4b", 0.1666, 0.5512, 0.6376], ["O", "4b", 0.1407, 0.0851, 0.6456], ["O", "4b", 0.1318, 0.3079, 0.4612], ["O", "4b", 0.1802, 0.6934, 0.913], ["O", "4b", 0.1884, 0.1664, 0.2753], ["O", "4b", 0.2231, 0.9059, 0.4458]], "relaxed_in": "r²SCAN", "starting_structure": "a measured one from the Crystallography Open Database"}, "ground_state": {"method": "r²SCAN", "program": "our DFT code", "energy_above_hull_meV_per_atom": 2, "magnetic_order": "none"}, "notes_on_the_results": {"notes": ["The highest energy at which K 3p holds most of the states is −11.24 eV, and the next band begins 3.05 eV above that.", "The rest of the states lies in shells that aren't named, such as most elements' outer s, or in no orbital, as between the atoms. At the conduction-band bottom it is so large that the named shells are a poor description. Most metals' empty p shells aren't projected on, so their neighbours' counts and shares take in part of that weight.", "The remaining notes are on the crystal's structure and ground state.", "The crystal's relaxation moved far from the starting structure."]}, "run_times": {"this_property": ["Our DFT code, r²SCAN single point with density of states (64 atoms, 45 k-points, 200-point k-mesh for the density of states): 10 min on 16 vCPUs (Intel Xeon)."]}}